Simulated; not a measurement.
{"formula": "MgSb2O4", "space_group": "P4_2/mbc", "property": "point defect", "of": {"defect": "F on O's site", "site": ["O", "8h", 0.1341, 0.4002, 0]}, "method": {"name": "r²SCAN supercell at one k-point, searched from several starting structures in PBEsol, relaxed in VASP, given its energies by single points in our DFT code, corrected for its size, and set against HSE06's band edges", "program": "VASP 6.6.1 for the supercells' structures, with our DFT code for their energies, our DFT code for the band edges and the permittivity, and pydefect 0.10.1 for the correction", "known_error": "Twenty donors' levels were 0.15 eV from measured ones on average, but the seven deeper than 0.1 eV were 0.4 off and the worst 1.4; formation energies were 0.5 eV off for Schottky and Frenkel pairs, nearly all in halides, and a like calculation of neutral oxygen vacancies was 0.8 eV off. All those tests but the oxygen vacancies' had VASP's energies for the supercells, and not our DFT code's. The cells weren't relaxed again in our DFT code, which would usually change the energies only slightly. A capture's relaxation and emission peak are more sensitive to that."}, "notes": ["The remaining notes are on the crystal's structure and ground state.", "The gap in r²SCAN is typically 20 to 30% too narrow, by our tests."], "caution": "Some of these results are doubtful; see the notes after them.", "structure": {"cell": {"a": 8.506, "c": 5.957}, "sites": [["Mg", "4d", 0, 0.5, 0.25], ["Sb", "8h", 0.1651, 0.1751, 0], ["O", "8g", 0.1773, 0.6773, 0.25], ["O", "8h", 0.1341, 0.4002, 0]], "relaxed_in": "r²SCAN", "starting_structure": "a calculated one from the Materials Project"}, "values": {"host_band_gap_eV": 3.42, "stable_charges": [1, 0, -1], "transition_levels": [{"charges": "+1/0", "above_valence_band_eV": 2.97, "below_conduction_band_eV": 0.46}, {"charges": "0/-1", "above_valence_band_eV": 3.26, "below_conduction_band_eV": 0.17}], "formation_energy_with_fermi_level_at_valence_band_top_eV": {"+1": -1.48, "0": 1.49, "-1": 4.75}, "formation_energy_with_fermi_level_in_mid_gap_eV": 0.23, "growth_for_these_energies": {"favours_the_defect": "most", "chemical_potentials_from_elements_at_0_K_eV": {"F": -3.75, "O": -2.34}, "in_equilibrium_with": ["elemental Sb", "solid Sb₂O₃ from the Materials Project", "solid MgF₂ from the Materials Project"]}, "unpaired_electrons": {"+1": 0, "0": 1, "-1": 0}, "capture_of_a_carrier": {"charge_before": 0, "captures": "hole", "zero_phonon_line_eV": 2.97, "relaxation_energy_eV": 0.54, "mean_phonon_energy_meV": 52, "huang_rhys_factor": null, "classical_barrier_to_nonradiative_capture_eV": null, "emission_peak_if_radiative_eV": 2.42, "emission_width_at_300_K_eV": 0.45}}, "ground_state": {"method": "r²SCAN", "program": "our DFT code", "energy_above_hull_meV_per_atom": 0, "magnetic_order": "none"}, "notes_on_the_results": {"notes": ["Charges from +1 to −1 were calculated, in a supercell of 56 atoms whose images lie 10.4 Å apart. There, at one mean-value k-point, away from Γ, VASP relaxed ten defect structures with PBEsol, and then, with r²SCAN, the best at each charge that the defect held. A relaxation stops, often at its first step in the second functional, once it is predicted to gain under 4 meV more in the first or 8 meV in the second, and that gain is counted. One that runs out of steps may have up to 50 meV left. The size correction (after Kumagai and Oba) uses a static permittivity of 8.3 to 10.5 by axis. Of two sites it is on the one that is lowest at a charge of +1, by 1.13 eV in PBEsol. Its other charges were started only there, and on another site its levels may differ.", "Aligned by the mean electrostatic potential, HSE06's valence-band top lies 0.44 eV below r²SCAN's, and its conduction-band bottom 0.18 eV above r²SCAN's, whose gap is 2.81 eV with the supercell's settings. These values leave out spin–orbit coupling, which narrows the ground state's gap by 0.02 eV. Unless it is said below, a deep level stays put while those edges move, so its depth changes by that edge's shift.", "The formation energies and levels are from single points in our DFT code with r²SCAN, at the same k-point, on the structures that VASP relaxed: the perfect cell's and the defect's at charges of +1, 0 and −1. The elements' energies are our DFT code's too, as the chemical potentials are. The structures, the spins, the orbitals that decide which states count and the relaxation that follows a capture are VASP's. So are r²SCAN's own gap and band edges above.", "At a charge of +1, it has 2 Mg at 2.09 Å and 1 Sb at 2.30 Å, where O had 1 Sb at 1.93 Å and 2 Mg at 2.06 Å. At a charge of 0, with one unpaired electron, it has 2 Mg at 2.06 Å and 1 Sb at 2.42 Å, where O had 1 Sb at 1.93 Å and 2 Mg at 2.06 Å, and lies 0.3 Å off the site. At a charge of −1, it has 2 Mg at 2.01 Å, where O had 1 Sb at 1.93 Å and 2 Mg at 2.06 Å (of which 1 Sb is now 2.68 Å away), and lies 0.3 Å off the site, and one Sb atom has moved 0.8 Å away from the defect's site.", "At a charge of 0 the defect can capture a hole from the valence-band top, which frees 2.97 eV. The atoms then move, by 2.8 amu^½ Å in mass-weighted distance, and give 0.54 eV to phonons, so the emission peaks at 2.42 eV. Of that relaxation, 0.21 eV is the correction for the cell's size, mostly for the ions' polarisation beyond it. The motion and its forces are only those within the cell. By the forces that set off that motion, the phonons' mean energy is 52 meV. That makes the band 0.40 eV wide at half its height in the cold, and 0.45 eV at 300 K. The classical barrier to capture and the Huang–Rhys factor are too sensitive to the small forces that were left on the initial structure to be given. Any error in HSE06's gap passes into these energies. Stiff modes rule the phonons' mean energy, so a Huang–Rhys factor made from it would be a lower bound. In our tests in GaN, this method's emission peaks were 0.15 to 0.9 eV too low.", "F₂ and O₂ are taken as no richer than at 1000 K and 1 bar, and all else is at 0 K. With the Fermi level less than 1.48 eV above the valence-band top its energy is below zero, so it would form until it had pushed the Fermi level back.", "The level (0/−1) lies inside r²SCAN's own conduction band, and would leave the gap if it moved with that edge to HSE06's. Only the nearest neighbours are listed, so longer bonds may be left out. HSE06 often makes so wide a gap too narrow, by a few tenths of an eV or, in the widest, by over 2 eV, so levels may lie further from one edge or both than is given, and one just inside the true gap may be missed. The edges' error also passes into the formation energies of charged states, and of those with a shallow or localised carrier."]}, "run_times": {"this_property": ["Our DFT code, r²SCAN single point, 5 runs: from 15 s (28 atoms, 24 k-points) to 2.1 min (56 atoms, 1 k-point) on 4 vCPUs (Intel Xeon), summing to 3.5 min.", "Our DFT code, HSE06 single point (28 atoms, 36 k-points): 1.9 min on 16 vCPUs (AMD EPYC).", "Our DFT code, r²SCAN single point with band energies (28 atoms, 54 k-points, bands at 4 k-points): 14 s on 4 vCPUs (Intel Xeon 6975P-C).", "Our DFT code, r²SCAN DFPT Γ-point phonons, permittivity and Born charges with their ground state (28 atoms, 54 k-points, further k-points of its own for the field's response): 5.7 min on 4 vCPUs (AMD EPYC 9R45).", "pydefect, finite-size charge corrections, 11 runs: 2 to 3 s each on 4 vCPUs (Intel Xeon), summing to 24 s.", "Its runs, timed or not, include those on the perfect crystal, and any on an element, but not those behind its hull of competing phases."]}}